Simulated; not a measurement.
{"title": "The residual resistivity of amorphous Ru65Zr35", "composition, at.%": {"Ru": 65.0, "Zr": 35.0}, "series": ["The residual resistivity of amorphous Ru–Zr"], "method": "The Kubo–Greenwood formula, summed by our own script on the levels and velocities of plane-wave PAW DFT in VASP 6.6.1, in r²SCAN, PBEsol and LDA, all on structures that PBEsol relaxed at 400 eV on 2×2×2 k-points. Each method has one self-consistent run on each cell, on 8 other inequivalent k-points, at 400 eV, with a Gaussian smearing of 0.1 eV and the PBE PAW datasets Zr_sv and Ru. The runs have no spin, and no moments were tried. A periodic cell conducts perfectly by itself, so each one's conductivity, as a mean over directions, was summed with an added scattering rate η of 0.1 to 0.5 eV (a Lorentzian's half width), and fitted to 1/(ρ + aη) + cη. The result is the cells' mean ρ, and the extrapolation is our own. The atoms are at rest, so it leaves out phonons, as well as grain boundaries, surfaces, spin–orbit coupling and localisation beyond the cell.", "structures found by": "Three glasses of 140 atoms in a cube were quenched on the learned potential PET-MAD-XS, which has no spin, with every mass set to 40 u. Each random packing was held at 4200 K for 4 ps, cooled to 1260 K at a fixed volume, in 20 ps, and then further at zero pressure. The learned potential PET-MAD relaxed its atoms, and PBEsol then relaxed those and its volume. That is a far faster quench than any real one, and a deposited film may be less dense, differently ordered, partly crystalline or of several phases.", "our tests": "We haven't tested the size of the glass's cell, or the speed of its quench.", "lab check": "This method missed its lab check on glasses. r²SCAN (or PBEsol, for one with moments) was off by a factor of 1.5 on average, where our limit for passing is 1.35, against the measured resistivities of 14 amorphous alloys of transition metals with Si, Al or N. It was too low for 12 of them, and sevenfold too low for the richest in Si. It also put two of Ti with Si in the wrong order, among three pairs that differ only in composition. All were of two elements, only one had N, and none had Cu, Ru, Rh, Ir, B, C, O or two transition metals.", "results": {"r²SCAN": {"the residual resistivity, in µΩ·cm": 136, "the same from each cell alone, µΩ·cm": [144, 132, 131], "the same from η of 0.2 to 0.6 eV, µΩ·cm": 134, "states at the Fermi level, per eV and atom": 0.86}, "PBEsol": {"the residual resistivity, in µΩ·cm": 128, "the same from each cell alone, µΩ·cm": [135, 124, 125], "the same from η of 0.2 to 0.6 eV, µΩ·cm": 126, "states at the Fermi level, per eV and atom": 0.93}, "LDA": {"the residual resistivity, in µΩ·cm": 126, "the same from each cell alone, µΩ·cm": [133, 122, 124], "the same from η of 0.2 to 0.6 eV, µΩ·cm": 125, "states at the Fermi level, per eV and atom": 0.94}}, "the methods' range, as % of their mean": 8, "each element's rough share of the states at the Fermi level within the atoms' spheres, in r²SCAN, %": {"Ru": 83, "Zr": 17}, "the relaxed cells, in PBEsol": {"density, g/cm³": 9.87, "shortest and typical distance from an atom of the first element to the nearest of the second, Å": {"Zr–Zr": [2.82, 3.1], "Zr–Ru": [2.42, 2.62], "Ru–Ru": [2.33, 2.53]}}, "the first cell": {"vectors, Å": [[13.199, 0.0, 0.0], [0.0, 13.199, 0.0], [0.0, 0.0, 13.199]], "atoms, Å": [["Zr", 2.36, 6.65, 10.33], ["Zr", 8.64, 10.76, 12.77], ["Zr", 2.35, 8.34, 2.38], ["Zr", 9.98, 13.13, 3.72], ["Zr", 1.51, 3.49, 11.35], ["Zr", 3.88, 5.87, 1.19], ["Zr", 11.89, 10.86, 8.29], ["Zr", 12.63, 1.19, 12.61], ["Zr", 0.35, 8.21, 12.94], ["Zr", 0.54, 3.72, 1.0], ["Zr", 3.87, 10.3, 9.26], ["Zr", 0.55, 1.65, 9.21], ["Zr", 0.11, 8.55, 6.64], ["Zr", 7.83, 0.48, 0.87], ["Zr", 6.89, 12.76, 4.0], ["Zr", 6.34, 3.57, 0.18], ["Zr", 1.27, 3.8, 3.96], ["Zr", 2.23, 1.19, 2.14], ["Zr", 10.63, 8.13, 9.21], ["Zr", 12.02, 11.22, 12.58], ["Zr", 4.47, 3.53, 2.82], ["Zr", 8.2, 7.88, 1.17], ["Zr", 6.23, 6.57, 12.24], ["Zr", 5.97, 1.72, 8.83], ["Zr", 11.49, 3.2, 7.76], ["Zr", 1.56, 11.97, 10.92], ["Zr", 7.61, 6.88, 9.35], ["Zr", 3.23, 3.93, 8.89], ["Zr", 11.54, 10.39, 4.03], ["Zr", 2.93, 10.55, 6.24], ["Zr", 11.03, 7.03, 5.15], ["Zr", 9.14, 4.24, 5.79], ["Zr", 1.77, 11.47, 3.26], ["Zr", 5.49, 6.44, 4.33], ["Zr", 6.17, 2.27, 5.67], ["Zr", 6.5, 10.57, 1.99], ["Zr", 8.49, 10.27, 8.49], ["Zr", 9.56, 2.7, 12.41], ["Zr", 5.53, 8.56, 7.21], ["Zr", 1.33, 5.76, 6.98], ["Zr", 7.97, 12.85, 6.72], ["Zr", 9.48, 5.37, 2.9], ["Zr", 4.72, 12.96, 10.94], ["Zr", 1.92, 0.59, 5.76], ["Zr", 10.39, 0.33, 8.74], ["Zr", 10.38, 4.97, 9.9], ["Zr", 7.91, 12.78, 10.44], ["Zr", 3.55, 3.83, 5.72], ["Zr", 11.24, 6.4, 0.53], ["Ru", 6.18, 11.97, 12.8], ["Ru", 2.05, 9.17, 10.87], ["Ru", 10.27, 12.02, 1.2], ["Ru", 6.31, 1.85, 2.55], ["Ru", 10.66, 2.97, 3.82], ["Ru", 4.59, 9.19, 4.05], ["Ru", 4.8, 1.31, 0.27], ["Ru", 6.81, 6.09, 6.85], ["Ru", 3.78, 1.79, 7.27], ["Ru", 1.07, 6.15, 1.87], ["Ru", 10.53, 9.18, 6.58], ["Ru", 1.0, 12.47, 0.61], ["Ru", 8.79, 10.61, 5.2], ["Ru", 12.19, 4.64, 5.52], ["Ru", 5.11, 12.94, 6.13], ["Ru", 5.9, 4.2, 10.19], ["Ru", 10.17, 10.89, 10.47], ["Ru", 12.64, 9.54, 10.6], ["Ru", 11.84, 6.0, 7.69], ["Ru", 4.0, 1.31, 4.21], ["Ru", 12.76, 2.0, 2.76], ["Ru", 10.18, 0.11, 11.9], ["Ru", 4.01, 10.11, 1.52], ["Ru", 12.34, 12.73, 10.23], ["Ru", 6.87, 1.61, 11.62], ["Ru", 12.3, 7.79, 2.68], ["Ru", 10.62, 1.31, 1.37], ["Ru", 8.58, 2.95, 2.01], ["Ru", 9.69, 8.28, 3.34], ["Ru", 12.21, 5.08, 3.09], ["Ru", 2.81, 8.11, 8.0], ["Ru", 12.64, 13.11, 4.5], ["Ru", 6.38, 10.51, 10.55], ["Ru", 2.87, 7.95, 5.34], ["Ru", 8.95, 10.61, 2.66], ["Ru", 1.29, 5.75, 12.57], ["Ru", 12.72, 2.24, 5.34], ["Ru", 2.32, 1.14, 12.38], ["Ru", 0.75, 9.24, 4.21], ["Ru", 10.47, 1.34, 5.92], ["Ru", 0.25, 4.72, 9.44], ["Ru", 10.62, 8.81, 12.07], ["Ru", 12.4, 12.78, 2.06], ["Ru", 10.73, 11.96, 6.16], ["Ru", 11.52, 2.37, 10.44], ["Ru", 4.08, 10.38, 11.98], ["Ru", 12.25, 6.66, 11.14], ["Ru", 1.46, 12.38, 8.25], ["Ru", 4.31, 11.68, 4.13], ["Ru", 3.61, 7.96, 12.83], ["Ru", 5.44, 7.93, 1.87], ["Ru", 5.51, 4.13, 7.57], ["Ru", 6.76, 5.57, 1.9], ["Ru", 4.92, 6.29, 9.17], ["Ru", 4.11, 6.25, 6.75], ["Ru", 8.8, 2.28, 9.83], ["Ru", 8.01, 4.49, 11.17], ["Ru", 3.0, 1.26, 9.76], ["Ru", 1.17, 3.15, 6.96], ["Ru", 13.15, 10.09, 1.76], ["Ru", 3.22, 3.39, 0.41], ["Ru", 12.17, 4.24, 12.06], ["Ru", 4.0, 5.13, 11.68], ["Ru", 0.25, 7.55, 9.11], ["Ru", 4.36, 2.64, 11.35], ["Ru", 8.17, 8.82, 11.1], ["Ru", 6.12, 11.61, 8.24], ["Ru", 8.0, 4.26, 8.41], ["Ru", 8.07, 8.53, 6.45], ["Ru", 7.1, 4.16, 3.95], ["Ru", 1.93, 10.22, 0.11], ["Ru", 6.1, 9.21, 12.89], ["Ru", 1.16, 10.01, 8.6], ["Ru", 8.59, 2.12, 7.31], ["Ru", 0.37, 11.29, 6.01], ["Ru", 3.51, 12.32, 0.17], ["Ru", 3.82, 12.69, 8.17], ["Ru", 6.24, 10.62, 5.68], ["Ru", 5.05, 8.29, 10.56], ["Ru", 8.22, 6.61, 4.8], ["Ru", 0.59, 6.66, 4.52], ["Ru", 8.35, 1.84, 4.4], ["Ru", 8.73, 5.17, 0.32], ["Ru", 10.77, 9.31, 1.21], ["Ru", 4.91, 12.87, 2.13], ["Ru", 2.99, 5.78, 3.94], ["Ru", 7.11, 8.82, 4.03], ["Ru", 9.43, 6.67, 11.6], ["Ru", 11.02, 3.78, 1.19], ["Ru", 9.4, 6.5, 7.39], ["Ru", 12.64, 0.38, 7.16]]}, "run_times": ["melting and quenching, on the learned potential PET-MAD-XS, 3 runs (140 atoms): 689 to 1,033 s each on 4 vCPUs (AMD EPYC, Intel Xeon).", "relaxations with the learned potential PET-MAD, and not DFT, 3 runs (140 atoms): 26 to 43 s each on 4 vCPUs (Intel Xeon).", "PBEsol relaxation, in VASP, 6 runs (140 atoms): 1,888 to 5,488 s each on 32 vCPUs (AMD EPYC, Intel Xeon).", "r²SCAN single point with optical matrix elements, in VASP, 3 runs (140 atoms): 2,650 to 3,911 s each on 32 vCPUs (AMD EPYC).", "PBEsol single point with optical matrix elements, in VASP, 3 runs (140 atoms): 2,265 to 2,639 s each on 32 vCPUs (AMD EPYC).", "LDA single point with optical matrix elements, in VASP, 3 runs (140 atoms): 2,247 to 2,527 s each on 32 vCPUs (AMD EPYC, Intel Xeon)."]}